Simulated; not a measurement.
{"formula": "SrGa12O19", "space_group": "P6_3/mmc", "property": "pair of antisites", "of": {"defect": "Ga and Sr on each other's sites", "ends_as": "another defect, in which an exchanged atom lies far from the site that it was given", "charge": 0}, "method": {"name": "r²SCAN supercell, relaxed in a fixed cell", "program": "dft", "known_error": "It wasn't checked against measurement; in seven tests a larger cell changed it by up to 0.34 eV, and may change it by more where the two atoms aren't neighbours or leave their sites."}, "notes": ["Two nearby atoms of unlike elements, from among Ga and Sr, were exchanged in a supercell of 192 atoms that repeats every 10.0 Å, and all atoms were relaxed in the fixed cell.", "Only the neutral defect was calculated, though in a crystal with a gap a charged one may cost less.", "An element's sites are numbered in the order in which the structure lists them.", "The remaining notes are on the crystal's structure and ground state.", "The gap in r²SCAN is typically 20 to 30% too narrow, by our tests."], "structure": {"cell": {"a": 5.799, "c": 22.778}, "sites": [["Sr", "2c", "1/3", "2/3", 0.25], ["Ga", "2a", 0, 0, 0], ["Ga", "2b", 0, 0, 0.25], ["Ga", "4f", "1/3", "2/3", 0.5273], ["Ga", "4f", "1/3", "2/3", 0.69], ["Ga", "12k", 0.1681, 0.3362, 0.1095], ["O", "4e", 0, 0, 0.1501], ["O", "4f", "1/3", "2/3", 0.0553], ["O", "6h", 0.8177, 0.6354, 0.25], ["O", "12k", 0.1554, 0.3108, 0.5526], ["O", "12k", 0.4955, 0.991, 0.1502]], "relaxed_in": "r²SCAN", "starting_structure": "a calculated one from the Materials Cloud three-dimensional crystals database, as copied in the data set Massive Atomic Diversity"}, "values": {"energy_to_exchange_two_nearby_atoms_eV": 4.5}, "ground_state": {"method": "r²SCAN", "program": "dft", "energy_above_hull_meV_per_atom": 0, "magnetic_order": "none"}, "notes_on_the_results": {"notes": ["The cheapest pair is Ga3–Sr (6.08 Å), whose exchange takes 4.50 eV.", "The exchanged Ga ends 1.8 Å from the site that it was given, so the energy is that of what the swap turns into, and not of a plain pair of antisites. The distances that shorten by 0.4 Å or more, to under 3.6 Å, are 1 Ga–O from 2.27 to 1.84 Å, 2 Ga–O from 2.90 to 1.92 Å, 2 Ga–O from 2.80 to 1.94 Å, 1 Ga–Ga from 3.35 to 2.55 Å, 1 Ga–Ga from 3.60 to 2.57 Å, 1 Ga–O from 4.05 to 2.00 Å and 8 more, which may include new bonds. Besides, 2 Ga move by 0.6 to 1.8 Å.", "The crystal's gap in r²SCAN is 2.90 eV, and the swap leaves no level deep in it, and no free electrons or holes.", "The swap is set against the supercell relaxed without it, which lies 0.03 eV under the undistorted crystal. A learned potential (PET-OMat) gave DFT its first guesses. It also pushed the atoms around this pair to look for other minima, and the lowest that it reached in that way led DFT to a higher form. Also relaxed: Ga3–Sr (6.08 Å) from a pushed guess, 0.59 eV higher; Ga5–Sr (3.60 Å), 1.41 eV higher. Further pairs were relaxed only with that potential, which puts Ga3–Sr (6.32 Å), Ga2–Sr (3.35 Å), Ga4–Sr (3.62 Å) and Ga1–Sr (6.61 Å) higher, though it can misrank them."]}, "run_times": {"this_property": ["Choice of a supercell: 1 s on 16 vCPUs (AMD EPYC).", "The learned potential PET-OMat, relaxations of a supercell with an antisite pair (192 atoms, 6 defect positions): 5.1 min on 16 vCPUs (Intel Xeon).", "r²SCAN relaxation in a fixed cell, 4 runs (192 atoms, 4 k-points): from 92 s (7 steps) to 3.4 min (10 steps) on 16 vCPUs (AMD EPYC), summing to 9.5 min.", "r²SCAN single point, 9 runs: from 21 s (64 atoms, 54 k-points) to 4.8 min (192 atoms, 18 k-points) on 16 vCPUs (AMD EPYC), summing to 19 min.", "r²SCAN single point (64 atoms, 12 k-points): 23 s on 4 vCPUs (AMD EPYC).", "Together these used 9.1 vCPU-hours.", "Its runs, timed or not, include those on the perfect crystal."]}}